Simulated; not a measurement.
{"title": "In dissolved in NbSi₂", "series": ["Guests in NbSi₂, between the sites", "Guests in NbSi₂, on the Nb site", "Guests in NbSi₂, on the Si site", "In in silicides, between the sites", "In in silicides, on a metal's site", "In in silicides, on a non-metal's site"], "method": "Plane-wave PAW DFT in our DFT code, in a neutral periodic cell of the ideal crystal, of fixed size, at 0 K, with no zero-point energy or spin–orbit coupling. The learned potential PET-OMat-S 1.0 proposed starting structures, and gives none of the values. r²SCAN relaxed them with quicker settings: a 2×2×2 k-mesh, a smearing of 0.2 eV, coarser grids, larger cores for a host's late metals, and plane waves that fade out around 390 eV. r²SCAN's energies are single points at those structures, on a 5×5×5 mesh (interpolated from a coarser one) with that cutoff at 390 eV and a search for lower electronic and magnetic states, and are extrapolated from a smearing of 0.1 eV to none. PBEsol, RPBE and optB86b-vdW gave single points on the coarse mesh, with spin only where r²SCAN has moments and with those structures stretched to each one's own lattice, and take r²SCAN's correction for the mesh. As a second code, VASP repeated r²SCAN's single points on the coarse mesh, at 600 eV and with its own PAW datasets, and takes the same correction. It's left out where its run seems to have lost the guest's moment, or didn't converge.", "definitions": "A solution energy is that of putting one guest atom in the crystal, and is positive where that costs energy. The guest comes from body-centred tetragonal In. A removed host atom goes to a reservoir at either of two limits. Each is where the host meets that pure element (body-centred cubic Nb; diamond-cubic Si) or, if that comes first, where the other element's vacancies cost nothing. Each method has its own limits, which are named as in r²SCAN. These are outer bounds, which ignore antisites, the host's other compounds and any that the guest would form. A relaxation volume is by how much the defect would swell the crystal at a fixed shape (which the bulk modulus also assumes), from the cell's pressure. The strain energy is roughly what that swelling would take off the solution energy, and hasn't been taken off. A route's highest saddle includes the making of any vacancy, and so is its activation energy in equilibrium, along its easiest direction. Routes and sites that aren't listed aren't compared, and may be lower.", "known_errors": "These solution energies haven't been checked against measurements. Interstitials' barriers in compounds haven't been checked against measurements. In compounds, activation energies were on average 51% off the measured ones, and 9 of 10 were too high. That misses our mark for the values. In tests, a final mesh 1.6 times as dense moved 9 solution energies by 0.03 eV on average (0.9% of their size, and 0.06 eV at most). Cells of twice the size moved 15 solution energies by 0.05 eV on average (1.4% of their size, and 0.19 eV at most). VASP in our DFT code's place moved 9 solution energies by 0.01 eV on average (0.3% of their size, and 0.03 eV at most).", "host": {"name": "NbSi₂", "structure": "CrSi₂ type", "space_group": "P6_222 (180)", "r²SCAN lattice constants, Å": [4.795, 4.795, 6.582], "r²SCAN bulk modulus, GPa": 185, "supercell": "162 sites, at least 13.16 Å from their images", "formation energy, eV per atom": {"r²SCAN": -0.54, "PBEsol": -0.66, "RPBE": -0.53, "optB86b-vdW": -0.53, "r²SCAN in VASP": -0.53}, "r²SCAN mean Bader charges, e": {"Nb": 0.9, "Si": -0.45}, "r²SCAN chemical potentials, in eV from the pure elements'": {"Nb-rich": {"Nb": 0.0, "Si": -0.8}, "Si-rich": {"Nb": -1.61, "Si": 0.0}}}, "sites": {"on the Nb site": {"solution energy, eV": {"against pure Nb": {"r²SCAN": 4.88, "PBEsol": 4.57, "RPBE": 4.66, "optB86b-vdW": 4.57, "r²SCAN in VASP": 4.89}, "Nb-rich": {"r²SCAN": 4.88, "PBEsol": 4.57, "RPBE": 4.66, "optB86b-vdW": 4.57, "r²SCAN in VASP": 4.89}, "Si-rich": {"r²SCAN": 3.27, "PBEsol": 2.6, "RPBE": 3.09, "optB86b-vdW": 2.98, "r²SCAN in VASP": 3.3}}, "agreement": "r²SCAN, PBEsol, RPBE and optB86b-vdW put its value against pure Nb from 4.57 to 4.88 eV, a spread of 6% of r²SCAN's value.", "in r²SCAN": {"guest's nearest atoms' distances, Å": {"Si": [2.72, 2.72, 2.72, 2.72, 2.87, 2.87, 2.87, 2.87, 2.99, 2.99], "Nb": [3.23, 3.23, 3.23, 3.24]}, "guest's Bader charge, e": 0.53, "guest's Bader volume, Å³": 15.7, "guest's moment, μB": 0.0, "relaxation volume, Å³": 7.5, "those distances in the perfect crystal, Å": {"Si": [2.61, 2.61, 2.61, 2.61, 2.74, 2.74, 2.74, 2.74, 2.84, 2.84], "Nb": [3.25, 3.25, 3.25, 3.25]}, "guest's distance from the site, Å": 0.01, "largest move of a host atom, Å": 0.15, "strain energy of the fixed cell, eV": 0.01, "atoms around the guest (x y z from it, Å)": "Si 1.25 0.68 2.31; Si 1.25 -0.68 -2.31; Si -1.26 -0.68 2.31; Si -1.27 0.68 -2.31; Si 2.50 -1.41 0.04; Si 2.50 1.41 -0.05; Si -2.51 1.40 0.04; Si -2.51 -1.40 -0.04; Si 0.00 2.99 0.00; Si -0.01 -2.99 0.00; Nb 1.17 2.06 -2.19; Nb 1.17 -2.06 2.19; Nb -1.19 2.06 2.19; Nb -1.18 -2.06 -2.20"}}, "on the Si site": {"solution energy, eV": {"against pure Si": {"r²SCAN": 1.75, "PBEsol": 1.92, "RPBE": 1.93, "optB86b-vdW": 1.77, "r²SCAN in VASP": 1.74}, "Nb-rich": {"r²SCAN": 0.95, "PBEsol": 0.93, "RPBE": 1.14, "optB86b-vdW": 0.97, "r²SCAN in VASP": 0.94}, "Si-rich": {"r²SCAN": 1.75, "PBEsol": 1.92, "RPBE": 1.93, "optB86b-vdW": 1.77, "r²SCAN in VASP": 1.74}}, "agreement": "r²SCAN, PBEsol, RPBE and optB86b-vdW put its value against pure Si from 1.75 to 1.93 eV, a spread of 10% of r²SCAN's value.", "in r²SCAN": {"guest's nearest atoms' distances, Å": {"Si": [2.66, 2.66, 2.77, 2.83, 2.83, 3.18, 3.18, 3.28, 3.28], "Nb": [2.72, 2.72, 2.83, 2.83, 2.87]}, "guest's Bader charge, e": 0.03, "guest's Bader volume, Å³": 16.0, "guest's moment, μB": 0.0, "relaxation volume, Å³": 9.6, "those distances in the perfect crystal, Å": {"Si": [2.56, 2.56, 2.63, 2.84, 2.84, 3.16, 3.16], "Nb": [2.61, 2.61, 2.74, 2.74, 2.84]}, "guest's distance from the site, Å": 0.06, "largest move of a host atom, Å": 0.12, "strain energy of the fixed cell, eV": 0.02, "atoms around the guest (x y z from it, Å)": "Si -1.25 0.65 2.26; Si -0.06 -1.41 -2.26; Nb 0.00 1.45 -2.30; Nb 1.25 -0.72 2.30; Si -2.40 -1.38 0.00; Si 2.49 -1.34 0.03; Si 0.08 2.83 -0.03; Nb 0.00 -2.83 -0.01; Nb -2.45 1.42 0.01; Nb 2.49 1.44 0.00; Si -1.18 -1.99 2.18; Si -2.32 -0.03 -2.18; Si 2.45 -0.02 -2.19; Si 1.21 2.13 2.19"}}, "added, as an interstitial": {"solution energy, eV": {"r²SCAN": 4.68, "PBEsol": 4.83, "RPBE": 4.84, "optB86b-vdW": 4.69, "r²SCAN in VASP": 4.67}, "agreement": "r²SCAN, PBEsol, RPBE and optB86b-vdW put it from 4.68 to 4.84 eV, a spread of 3% of r²SCAN's value.", "in r²SCAN": {"form": "The guest is on a site of Si, 0.11 Å from its centre. An atom of Si (3.7 Å from the guest) lies off the sites, 2.24 Å from an atom of Si.", "guest's nearest atoms' distances, Å": {"Si": [2.66, 2.69, 2.8, 2.85, 2.91, 3.21, 3.22, 3.3, 3.33], "Nb": [2.73, 2.73, 2.85, 2.87, 2.88]}, "guest's moment, μB": 0.0, "relaxation volume, Å³": 26.7, "atoms around the guest (x y z from it, Å)": "Si 0.12 -1.40 2.25; Si 1.30 0.66 -2.26; Nb -1.17 -0.70 -2.36; Nb 0.10 1.50 2.28; Si 2.45 -1.36 -0.02; Si -0.02 2.85 0.00; Nb 0.10 -2.85 -0.02; Nb -2.45 1.50 -0.04; Nb 2.50 1.43 -0.03; Si -2.21 -1.87 -0.37; Si 2.38 -0.01 2.16; Si 1.25 -1.97 -2.21; Si -1.15 2.16 -2.21; Si -2.19 0.47 2.46", "strain energy of the fixed cell, eV": 0.17}}}, "compared": {"Nb-rich": {"lowest of these sites": {"r²SCAN": "Si site", "PBEsol": "Si site", "RPBE": "Si site", "optB86b-vdW": "Si site", "r²SCAN in VASP": "Si site"}, "each route's highest saddle over the guest on its lowest site, eV": {"as an interstitial": {"r²SCAN": 5.74, "PBEsol": 5.79, "RPBE": 5.58, "optB86b-vdW": 5.59, "r²SCAN in VASP": 5.74}, "by Si vacancies": {"r²SCAN": 2.31, "PBEsol": 2.48, "RPBE": 2.13, "optB86b-vdW": 2.28, "r²SCAN in VASP": 2.3}}, "lowest of these routes": {"r²SCAN": "by Si vacancies", "PBEsol": "by Si vacancies", "RPBE": "by Si vacancies", "optB86b-vdW": "by Si vacancies", "r²SCAN in VASP": "by Si vacancies"}}, "Si-rich": {"lowest of these sites": {"r²SCAN": "Si site", "PBEsol": "Si site", "RPBE": "Si site", "optB86b-vdW": "Si site", "r²SCAN in VASP": "Si site"}, "each route's highest saddle over the guest on its lowest site, eV": {"as an interstitial": {"r²SCAN": 4.94, "PBEsol": 4.8, "RPBE": 4.79, "optB86b-vdW": 4.79, "r²SCAN in VASP": 4.94}, "by Si vacancies": {"r²SCAN": 3.11, "PBEsol": 3.46, "RPBE": 2.92, "optB86b-vdW": 3.08, "r²SCAN in VASP": 3.1}}, "lowest of these routes": {"r²SCAN": "by Si vacancies", "PBEsol": "by Si vacancies", "RPBE": "by Si vacancies", "optB86b-vdW": "by Si vacancies", "r²SCAN in VASP": "by Si vacancies"}}}, "run_times": ["r²SCAN relaxation of the perfect supercell, in our DFT code (162 atoms): 75 s on 16 vCPUs (AMD EPYC).", "r²SCAN single points at the full cutoff, on the fine mesh with a search for lower electronic states, and on the coarse mesh, in our DFT code, 6 runs (162 to 163 atoms): 31 to 38 s each on one H100.", "single points in PBEsol, RPBE, optB86b-vdW, in our DFT code, 4 runs (162 to 163 atoms): 11 to 24 s each on one H100.", "relaxations of a reference crystal or molecule in each functional, in our DFT code, 8 runs (1 to 9 atoms): 5 to 38 s each on 8 vCPUs (AMD EPYC).", "a search for single sites' forms with the learned potential PET-OMat-S 1.0, which only proposes structures, 2 runs (162 atoms): 87 to 96 s each on 4 vCPUs (AMD EPYC).", "r²SCAN relaxations of one site, in our DFT code, 2 runs (162 atoms): 137 to 155 s each on 8 vCPUs (AMD EPYC 9755, Intel Xeon 6975P-C).", "a search for forms and paths with the learned potential PET-OMat-S 1.0, which only proposes structures, 2 runs (163 atoms): 2,059 to 2,660 s each on 8 vCPUs (AMD EPYC).", "a stretch of the search for the lowest path, which is many r²SCAN relaxations and elastic bands, in our DFT code (163 atoms): 806 s on one H100."]}